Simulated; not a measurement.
{"formula": "Cr4GaAlC2", "space_group": "P-6m2", "property": "electric field gradients and quadrupole couplings", "method": {"name": "r²SCAN", "program": "dft", "known_error": "In our tests on 74 crystals, none a known magnet or with a U, 83 quadrupole couplings lay typically 10% from the measured ones, but small ones can be far off, and in four salts with nearly degenerate d orbitals Fe's Mössbauer splittings were mostly 1.6 to 3 times too large."}, "notes": ["The gradients are for atoms at rest. Vzz is the tensor's principal value of largest size. A coupling is the size of eQVzz/h, for the isotope's tabulated quadrupole moment Q (Stone, IAEA, INDC(NDS)-0833, 2021). A site's number counts its element's sites in the structure's order.", "The gradients are those of the magnetic state, whose order, uneven filling of the orbitals or slight distortion can give a site a gradient or an asymmetry that the structure's symmetry forbids. Where it makes a site's atoms differ, the largest is given. An NQR line leaves out the hyperfine field of that order, which would split it.", "The remaining notes are on the crystal's structure and ground state.", "r²SCAN puts the magnetic metals Cr, Fe and Co too low in energy beside many of their compounds, so one that has been made can seem unstable, most of all where that element is among its competing phases.", "r²SCAN can give a metal moments that are too large, or that the real one lacks, and can choose the wrong order."], "caution": "Some of these results are doubtful; see the notes after them.", "values": {"sites": {"Cr1": {"Vzz_1e21_V_per_m2": 0.93, "asymmetry": 0.57, "isotope": "53Cr", "quadrupole_coupling_size_MHz": 3.36, "highest_NQR_line_MHz": 1.77}, "Cr2": {"Vzz_1e21_V_per_m2": -0.98, "asymmetry": 0.78, "isotope": "53Cr", "quadrupole_coupling_size_MHz": 3.55, "highest_NQR_line_MHz": 1.95}, "Ga": {"Vzz_1e21_V_per_m2": -12.5, "asymmetry": 0.07, "isotope": "69Ga", "quadrupole_coupling_size_MHz": 51.6, "highest_NQR_line_MHz": 25.8}, "Al": {"Vzz_1e21_V_per_m2": -3.38, "asymmetry": 0.03, "Vzz_axis": "along c", "isotope": "27Al", "quadrupole_coupling_size_MHz": 12.0, "highest_NQR_line_MHz": 3.59}, "C": {"Vzz_1e21_V_per_m2": 0.54, "asymmetry": 0.51}}}, "structure": {"cell": {"a": 2.867, "c": 12.709}, "sites": [["Cr", "2g", 0, 0, 0.3348], ["Cr", "2h", "1/3", "2/3", 0.1628], ["Ga", "1a", 0, 0, 0], ["Al", "1d", "1/3", "2/3", 0.5], ["C", "2i", "2/3", "1/3", 0.2488]], "relaxed_in": "r²SCAN", "starting_structure": "a calculated one from the Materials Project"}, "ground_state": {"method": "r²SCAN", "program": "dft", "energy_above_hull_meV_per_atom": 1, "magnetic_order": "antiferromagnetic"}, "notes_on_the_results": {"notes": ["By Löwdin's projections, Al's p orbital along the axis of Vzz holds 0.94 electrons, and the two across it 0.67 each on average. These counts move charge from anions to cations, so they compare only between sites with like neighbours, and to about 0.03 electron. In our tests such counts followed large changes of a gradient, but not always those of about 10%.", "At Cr1, Cr2, Ga and C, a coarser mesh of k-points may change the gradient by up to a quarter, or by 0.04 × 10²¹ V/m² where it is small.", "The remaining notes are on the crystal's structure and ground state.", "In its magnetic order, a distortion strains the crystal by up to 0.4% and shifts atoms by up to 0.04 Å, which is averaged out in the structure that is given."]}, "run_times": {"this_property": ["r²SCAN single point with electric field gradients, 2 runs (16 atoms, spin-polarised): 38 s (504 k-points) and 68 s (1,040 k-points) on 16 vCPUs (AMD EPYC).", "r²SCAN single point (16 atoms, 504 k-points, spin-polarised): 52 s on 16 vCPUs (AMD EPYC).", "Together these used 42 vCPU-minutes."]}}